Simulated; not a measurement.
{"formula": "Ba2Pt4In3", "space_group": "Cmce", "property": "electric field gradients and quadrupole couplings", "method": {"name": "r²SCAN", "program": "dft", "known_error": "These runs use's own PAW data, which differ from the ground state's."}, "notes": ["The gradients are for atoms at rest. Vzz is the tensor's principal value of largest size. A coupling is the size of eQVzz/h, for the isotope's tabulated quadrupole moment Q (Stone, IAEA, INDC(NDS)-0833, 2021). A site's number counts its element's sites in the structure's order.", "Spin–orbit coupling is left out, which can move the gradients at and beside Pt and In. In our tests it moved some heavy elements' by next to nothing, and Bi's in Bi₂Se₃ by over half.", "At Ba, In1 and In2, a coarser mesh of k-points may change the gradient by up to a quarter, or by 0.04 × 10²¹ V/m² where it is small."], "structure": {"cell": {"a": 6.246, "b": 17.099, "c": 7.714}, "sites": [["Ba", "8f", 0, 0.1012, 0.4125], ["Pt", "8e", 0.25, 0.4283, 0.25], ["Pt", "8f", 0, 0.1749, 0.0163], ["In", "4a", 0, 0, 0], ["In", "8e", 0.25, 0.2659, 0.25]], "relaxed_in": "r²SCAN", "starting_structure": "a calculated one from the Alexandria database"}, "values": {"sites": {"Ba": {"Vzz_1e21_V_per_m2": -2.13, "asymmetry": 0.63, "isotope": "137Ba", "quadrupole_coupling_size_MHz": 12.2, "highest_NQR_line_MHz": 6.49}, "Pt1": {"Vzz_1e21_V_per_m2": 24.3, "asymmetry": 0.1, "Vzz_axis": "towards a neighbouring Ba"}, "Pt2": {"Vzz_1e21_V_per_m2": -11.8, "asymmetry": 0.6, "Vzz_axis": "at 69° to its shortest bond (to In)"}, "In1": {"Vzz_1e21_V_per_m2": 14.9, "asymmetry": 0.68, "isotope": "115In", "quadrupole_coupling_size_MHz": 279, "highest_NQR_line_MHz": 44.7}, "In2": {"Vzz_1e21_V_per_m2": 5.65, "asymmetry": 0.59, "isotope": "115In", "quadrupole_coupling_size_MHz": 105, "highest_NQR_line_MHz": 17.1}}}, "ground_state": {"method": "r²SCAN", "program": "dft", "energy_above_hull_meV_per_atom": 64, "magnetic_order": "none"}, "notes_on_the_results": {"notes": ["By Löwdin's projections in the DFT code, Pt1's d orbitals hold 9.10 electrons, and dxy + dx²−y² − (dxz + dyz)/2 − dz² is −0.06, with z along the axis of Vzz; Pt2's d orbitals hold 9.12 electrons, and dxy + dx²−y² − (dxz + dyz)/2 − dz² is +0.07, with z along the axis of Vzz. These counts move charge from anions to cations, so they compare only between sites with like neighbours, and to about 0.03 electron. A positive imbalance makes Vzz more positive, but uneven p orbitals, which aren't counted, often outweigh it.", "The gradient at Pt1 and Pt2 is what is left of large parts that cancel.", "We haven't compared a gradient at Pt1 and Pt2 with measurement, so the known error doesn't cover it."]}, "run_times": {"this_property": ["r²SCAN single point with electric field gradients (18 atoms, 480 k-points): 4.7 min on 4 vCPUs (Intel Xeon).", "r²SCAN single point with electric field gradients on a coarser k-mesh as a check (18 atoms, 216 k-points): 84 s on 4 vCPUs (Intel Xeon).", "r²SCAN single point (18 atoms, 216 k-points): 65 s on 16 vCPUs (Intel Xeon).", "Together these used 42 vCPU-minutes."]}}